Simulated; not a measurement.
{"formula": "CaAgCuF6", "space_group": "P-1", "property": "magnetic ground state among collinear orders", "method": {"name": "r²SCAN+U (U = 3 eV on Cu)", "program": "dft", "known_error": "It can choose the wrong order, or give one to a crystal that really has none, and on three antiferromagnets of divalent Cu in our tests, r²SCAN with a U made the strongest coupling 1.3 to 1.9 times the measured one. Its competing phases and elements may have used one too. Put on one zero, their energies agreed within 0.13 meV per atom in nine of ten, but about one magnetic run in fifty ended in another state."}, "notes": ["The moments are spins alone, and a site's is that within a sphere whose radius is about 0.4 of its atom's shortest bond.", "A label such as Ag2 counts that element's sites, in the structure's order.", "Where Cu is beyond divalent, the gap and the moments can be false: r²SCAN with a U gave both to LaCuO₃, whose films are paramagnetic metals (Wang et al., arXiv:2504.07369, 2025).", "With a U, an order of the d orbitals can distort a crystal far more than it really does."], "caution": "Some of these results are doubtful; see the notes after them.", "structure": {"cell": {"a": 5.583, "b": 5.589, "c": 9.088, "alpha": 91.83, "beta": 91.54, "gamma": 118.65}, "sites": [["Ag", "1a", 0, 0, 0], ["Ag", "1b", 0, 0, 0.5], ["Ca", "2i", 0.3255, 0.6776, 0.2493], ["Cu", "2i", 0.3369, 0.66, 0.7501], ["F", "2i", 0.0222, 0.3204, 0.8837], ["F", "2i", 0.0338, 0.6401, 0.6411], ["F", "2i", 0.323, 0.0246, 0.3829], ["F", "2i", 0.3231, 0.3547, 0.6354], ["F", "2i", 0.355, 0.9634, 0.8599], ["F", "2i", 0.3605, 0.3273, 0.1355]], "relaxed_in": "r²SCAN+U (U = 3 eV on Cu)", "starting_structure": "a calculated one from the Alexandria database"}, "values": {"magnetic_order": "antiferromagnetic", "kind_of_order_is_decided_in_this_method": true, "net_moment_μB_per_formula_unit": 0.0, "site_moments_μB": {"Ag2": [0.55, -0.55], "Ag1": [0.54, -0.54], "Cu": [0.8, -0.8], "F5": [0.05, -0.05], "F1": [0.11, -0.11], "F2": [0.06, -0.06], "F3": [0.11, -0.11]}, "list_of_orders": [{"order": "the ground state's order (spins opposed in all of the Ag–Cu pairs at 3.88 Å, half at 3.95 Å, none at 4.05 Å and 3/4 of the Cu–Cu pairs at 5.49 Å)", "energy_meV_per_magnetic_atom": -13.5}, {"order": "spins opposed in none of the Ag–Cu pairs at 3.88 Å, all at 3.95 Å, none at 4.05 Å and half of the Cu–Cu pairs at 5.49 Å", "energy_meV_per_magnetic_atom": -2.5}, {"order": "spins opposed in half of the Ag–Cu pairs at 3.88 Å, half at 3.95 Å, half at 4.05 Å and all of the Cu–Cu pairs at 5.49 Å", "energy_meV_per_magnetic_atom": -2.4}, {"order": "Ag opposed to Cu (spins opposed in all of the Ag–Cu pairs at 3.88 Å, all at 3.95 Å, all at 4.05 Å and none of the Cu–Cu pairs at 5.49 Å)", "energy_meV_per_magnetic_atom": -1.5}, {"order": "parallel spins", "energy_meV_per_magnetic_atom": 0}]}, "ground_state": {"method": "r²SCAN+U", "program": "dft", "energy_above_hull_meV_per_atom": 85}, "notes_on_the_results": {"notes": ["By their coarse meshes of k-points, the list's energies can be several meV off.", "The crystal's structure is within 0.1 Å of space group C2/c.", "The crystal's relaxation began in space group P-31c with 18 atoms in the primitive cell, and didn't keep that symmetry.", "Spins are opposed in all of the Ag2–Cu pairs at 3.86 Å and in all of the Ag1–Cu pairs at 3.87 Å.", "This is the lowest state found from 12 collinear starts. The list's distances and energies, per Ag or Cu atom, are from rougher runs with fewer k-points, on the structure relaxed from parallel spins. With the two compared states relaxed and with the full k-points, this state lies 14.5 meV per Ag or Cu atom below parallel spins. The list leaves out further states, from −2.2 up.", "The electrons with a U may settle in several states, and this is the lowest that a search found in this cell. The orbitals with a U have less symmetry than the starting structure, and the atoms were free to follow.", "The crystal has moments on Ag, which has no U, and in our tests on such compounds the gap in r²SCAN+U was typically a third of HSE06's."]}}